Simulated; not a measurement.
{"formula": "C13H9ClO4", "space_group": "P2_1", "property": "electric field gradients and quadrupole couplings", "method": {"name": "r²SCAN+rVV10", "program": "dft", "known_error": "In our tests on 74 crystals, 83 quadrupole couplings of various elements lay typically 10% from the measured ones, and within 25% four times in five, though small ones can be far off."}, "notes": ["The gradients are for atoms at rest. Vzz is the tensor's principal value of largest size. A coupling is the size of eQVzz/h, for the isotope's tabulated quadrupole moment Q (Stone, IAEA, INDC(NDS)-0833, 2021). A site's number counts its element's sites in the structure's order.", "Our tests had no ²H. Where water or a CH₃, NH₃ or NH₄ group turns, a measured coupling is an average, and can be far smaller.", "The remaining notes are on the crystal's structure and ground state.", "In a crystal of molecules, the gap in r²SCAN+rVV10 was typically 35 to 45% narrower than by G₀W₀ in our tests."], "structure": {"cell": {"a": 5.099, "b": 9.033, "c": 11.977, "beta": 101.92}, "sites": [["C", "2a", -0.0024, 0, 0.1021], ["C", "2a", 0.0489, 0.6079, 0.8037], ["C", "2a", 0.0537, 0.0758, 0.3906], ["C", "2a", 0.1153, 0.5277, 0.7039], ["C", "2a", 0.1616, 0.3692, 0.9101], ["C", "2a", 0.2015, 0.5306, 0.2277], ["C", "2a", 0.2514, 0.1763, 0.3577], ["C", "2a", 0.2665, 0.7193, 0.8547], ["C", "2a", 0.3053, 0.4081, 0.7265], ["C", "2a", 0.3143, 0.3283, 0.8324], ["C", "2a", 0.3748, 0.6615, 0.2315], ["C", "2a", 0.4549, 0.361, 0.6521], ["C", "2a", 0.477, 0.1987, 0.8458], ["H", "2a", -0.0045, 0.5637, 0.2282], ["H", "2a", 0.1582, 0.2973, 0.9823], ["H", "2a", 0.2013, 0.4662, 0.1511], ["H", "2a", 0.2055, 0.7806, 0.9237], ["H", "2a", 0.2742, 0.4622, 0.3029], ["H", "2a", 0.2955, 0.7961, 0.7878], ["H", "2a", 0.456, 0.6625, 0.8866], ["H", "2a", 0.4561, 0.4102, 0.57], ["H", "2a", 0.4819, 0.1271, 0.9187], ["O", "2a", 0.1514, 0.0362, 0.0398], ["O", "2a", 0.1917, 0.1892, 0.2423], ["O", "2a", 0.3791, 0.7448, 0.3268], ["O", "2a", 0.4424, 0.237, 0.4161], ["Cl", "2a", 0.0783, 0.0235, 0.5286]], "relaxed_in": "r²SCAN+rVV10", "starting_structure": "a measured one from the Crystallography Open Database"}, "values": {"sites": {"C1": {"Vzz_1e21_V_per_m2": 3.88, "asymmetry": 0.37}, "C2": {"Vzz_1e21_V_per_m2": 4.02, "asymmetry": 0.1}, "C3": {"Vzz_1e21_V_per_m2": 2.79, "asymmetry": 0.75}, "C4": {"Vzz_1e21_V_per_m2": 2.75, "asymmetry": 0.23}, "C5": {"Vzz_1e21_V_per_m2": 0.95, "asymmetry": 0.34}, "C6": {"Vzz_1e21_V_per_m2": 1.07, "asymmetry": 0.41}, "C7": {"Vzz_1e21_V_per_m2": -3.23, "asymmetry": 0.7}, "C8": {"Vzz_1e21_V_per_m2": 1.74, "asymmetry": 0.27}, "C9": {"Vzz_1e21_V_per_m2": 1.33, "asymmetry": 0.69}, "C10": {"Vzz_1e21_V_per_m2": 3.78, "asymmetry": 0.33}, "C11": {"Vzz_1e21_V_per_m2": -4.39, "asymmetry": 0.12}, "C12": {"Vzz_1e21_V_per_m2": -4.16, "asymmetry": 0.03}, "C13": {"Vzz_1e21_V_per_m2": 1.86, "asymmetry": 0.27}, "H1": {"Vzz_1e21_V_per_m2": 2.77, "asymmetry": 0.04, "isotope": "2H", "quadrupole_coupling_size_MHz": 0.192, "highest_NQR_line_MHz": 0.145}, "H2": {"Vzz_1e21_V_per_m2": 2.81, "asymmetry": 0.1, "isotope": "2H", "quadrupole_coupling_size_MHz": 0.194, "highest_NQR_line_MHz": 0.151}, "H3": {"Vzz_1e21_V_per_m2": 2.85, "asymmetry": 0.05, "isotope": "2H", "quadrupole_coupling_size_MHz": 0.197, "highest_NQR_line_MHz": 0.15}, "H4": {"Vzz_1e21_V_per_m2": 2.73, "asymmetry": 0.03, "isotope": "2H", "quadrupole_coupling_size_MHz": 0.189, "highest_NQR_line_MHz": 0.143}, "H5": {"Vzz_1e21_V_per_m2": 2.72, "asymmetry": 0.04, "isotope": "2H", "quadrupole_coupling_size_MHz": 0.188, "highest_NQR_line_MHz": 0.143}, "H6": {"Vzz_1e21_V_per_m2": 2.77, "asymmetry": 0.05, "isotope": "2H", "quadrupole_coupling_size_MHz": 0.191, "highest_NQR_line_MHz": 0.146}, "H7": {"Vzz_1e21_V_per_m2": 2.64, "asymmetry": 0.04, "isotope": "2H", "quadrupole_coupling_size_MHz": 0.183, "highest_NQR_line_MHz": 0.139}, "H8": {"Vzz_1e21_V_per_m2": 2.79, "asymmetry": 0.09, "isotope": "2H", "quadrupole_coupling_size_MHz": 0.193, "highest_NQR_line_MHz": 0.149}, "H9": {"Vzz_1e21_V_per_m2": 2.83, "asymmetry": 0.08, "isotope": "2H", "quadrupole_coupling_size_MHz": 0.196, "highest_NQR_line_MHz": 0.151}, "O1": {"Vzz_1e21_V_per_m2": -16.0, "asymmetry": 0.01, "isotope": "17O", "quadrupole_coupling_size_MHz": 9.88, "highest_NQR_line_MHz": 2.96}, "O2": {"Vzz_1e21_V_per_m2": 14.9, "asymmetry": 0.6, "isotope": "17O", "quadrupole_coupling_size_MHz": 9.22, "highest_NQR_line_MHz": 2.61}, "O3": {"Vzz_1e21_V_per_m2": 14.6, "asymmetry": 0.1, "isotope": "17O", "quadrupole_coupling_size_MHz": 9.06, "highest_NQR_line_MHz": 2.71}, "O4": {"Vzz_1e21_V_per_m2": -14.1, "asymmetry": 0.07, "isotope": "17O", "quadrupole_coupling_size_MHz": 8.74, "highest_NQR_line_MHz": 2.62}, "Cl": {"Vzz_1e21_V_per_m2": 36.3, "asymmetry": 0.12, "Vzz_axis": "towards a neighbouring C", "isotope": "35Cl", "quadrupole_coupling_size_MHz": 71.7, "highest_NQR_line_MHz": 36.0}}}, "ground_state": {"method": "r²SCAN+rVV10", "program": "dft", "energy_above_hull_meV_per_atom": 291, "magnetic_order": "none"}, "notes_on_the_results": {"notes": ["Among the atoms of Cl, Vzz lies along 2 different directions.", "By Löwdin's projections, Cl's p orbital along the axis of Vzz holds 1.25 electrons, and the two across it 1.92 each on average. These counts move charge from anions to cations, so they compare only between sites with like neighbours, and to about 0.03 electron. In our tests such counts followed large changes of a gradient, but not always those of about 10%.", "The remaining notes are on the crystal's structure and ground state.", "Its volume ends 8% smaller than in the measured structure from which it began. The calculation leaves out thermal and zero-point expansion."]}, "run_times": {"this_property": ["r²SCAN+rVV10 single point with electric field gradients (54 atoms, 72 k-points): 27 s on 16 vCPUs (AMD EPYC).", "r²SCAN+rVV10 single point (54 atoms, 72 k-points): 52 s on 16 vCPUs (AMD EPYC).", "Together these used 21 vCPU-minutes."]}}